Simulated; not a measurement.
{"formula": "SrBi2Ta2O9", "space_group": "Aea2", "property": "surface energy and band edges", "of": {"face": "(0 1 0)", "terminations": ["half a plane of O, with Bi at 1.06 Å beneath it as cut", "half a plane of O, with Ta at 1.88 Å beneath it as cut"]}, "method": {"name": "r²SCAN on a slab, with HSE06 for the band edges that are marked so", "program": "dft", "known_error": "In our tests on ten faces, ionisation energies were on average 0.4 eV off in HSE06 and 0.8 in r²SCAN, and up to 1.1 and 1.7 too low (MgO), and seven faces' affinities 0.3 and 0.4 eV off on average, and up to 0.9 and 1.2; the surface energy is untested."}, "notes": ["The band edges are the crystal's own, and leave out the face's states in the gap, which either side may hold.", "The cut leaves half of one plane on each side, and a face that ends in a whole plane can have very different values.", "The slab's two sides differ, so its energy and stress are their means, and any pair of numbers is in the order of the terminations.", "The slab is bare and stoichiometric. A learned potential (PET-OMat) chose its cut and starting positions, from which r²SCAN relaxed it, with its middle held. A reconstruction may have been missed."], "values": {"mean_surface_energy_J_per_m2": 1.15, "ionisation_energy_eV": [6.13, 8.75], "electron_affinity_eV": [3.27, 5.89], "ionisation_energy_hse06_eV": [6.68, 9.43], "electron_affinity_hse06_eV": [2.95, 5.7], "filled_surface_states_above_valence_top_eV": 0.2, "mean_tensile_surface_stress_averaged_over_directions_N_per_m": 0.1, "outer_atoms_move_out_from_slab_middle_A": [{"O": -0.01}, {"O": 0.11}]}, "measured": ["Measured on SrBi2Ta2O9 (Cmc21): electron affinity 3.4 eV (film, XPS)."], "structure": {"cell": {"a": 5.554, "b": 25.159, "c": 5.585}, "sites": [["Sr", "4a", 0, 0, 0], ["Bi", "8b", 0.0064, 0.2003, 0.1081], ["Ta", "8b", 0.0004, 0.0833, 0.5016], ["O", "4a", 0, 0, 0.4866], ["O", "8b", 0.0113, 0.158, 0.477], ["O", "8b", 0.2385, 0.424, 0.7305], ["O", "8b", 0.2406, 0.0744, 0.7507], ["O", "8b", 0.2455, 0.2501, 0.8035]], "relaxed_in": "r²SCAN", "starting_structure": "a calculated one from the Alexandria database", "slab": {"atoms": 56, "thickness_A": 25.2, "surface_cell": {"a": 5.55, "b": 5.59, "gamma": 90.0}}}, "ground_state": {"method": "r²SCAN", "program": "dft", "energy_above_hull_meV_per_atom": 5, "magnetic_order": "none"}, "notes_on_the_results": {"notes": ["The cut breaks 3.2 Bi–O (2.32 Å) and 3.2 Ta–O (1.89 Å) bonds per nm², besides 3.2 Bi–O (2.97 Å) contacts, for the two new faces together.", "The values leave out spin–orbit coupling, which takes the crystal's gap from 2.86 to 2.84 eV, and can move both band edges.", "Another cut of this face gives 1.27 J/m², as the mean of its two sides.", "The remaining notes are on the crystal's structure and ground state.", "The crystal lies 5 meV per atom above another structure of this formula, a measured one (COD 1525918) in space group Cmc2_1.", "Without spin–orbit coupling, a wide gap in r²SCAN of an oxide of Bi is typically within about 10% of the measured edge of absorption."]}, "run_times": {"this_property": ["The learned potential PET-OMat, first guess at the structure, which DFT may not use (28 atoms): 11 s on 4 vCPUs (AMD EPYC).", "The learned potential PET-OMat, screening and relaxations of candidate slabs, 5 runs: from 3.0 min (at most 128 atoms, 1 face) to 15 min (at most 128 atoms, 13 faces) on 16 vCPUs (AMD EPYC), summing to 34 min.", "r²SCAN single point, 15 runs: from 14 s (28 atoms, 16 k-points, cell with vacuum) to 17 min (140 atoms, 35 k-points, cell with vacuum) on 16 vCPUs, summing to 48 min.", "r²SCAN single point, 9 runs: from 13 s (28 atoms, 9 k-points, cell with vacuum) to 90 s (28 atoms, 40 k-points) on 4 vCPUs, summing to 3.9 min.", "r²SCAN relaxation in a fixed cell, 8 runs (cell with vacuum): from 19 s (28 atoms, 9 k-points, 6 steps) to 95 s (84 atoms, 6 k-points, 8 steps) on 16 vCPUs, summing to 6.6 min.", "r²SCAN single point with band energies, 4 runs (cell with vacuum): from 1.8 min (56 atoms, 16 k-points, bands at 28 k-points) to 3.6 min (84 atoms, 8 k-points, bands at 22 k-points) on 16 vCPUs (Intel Xeon), summing to 11 min.", "r²SCAN single point with band energies, 2 runs (28 atoms, bands at 1 k-point): 11 s (20 k-points) and 13 s (32 k-points) on 4 vCPUs (AMD EPYC).", "HSE06 single point with band energies (28 atoms, 32 k-points, bands at 1 k-point): 59 s on 16 vCPUs (Intel Xeon).", "HSE06 single point, 4 runs (cell with vacuum): from 39 s (28 atoms, 9 k-points) to 2.2 min (56 atoms, 3 k-points) on 16 vCPUs, summing to 4.5 min.", "Together these used 28 vCPU-hours.", "These runs were for 6 cuts of its faces together."]}}